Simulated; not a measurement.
{"formula": "YIr2Si", "space_group": "I4_1/amd", "property": "optical response and colour of a metal", "method": {"name": "r²SCAN", "program": "dft", "known_error": "In our tests on 21 metals, its reflectance near 633 nm missed the measured one by 4 percentage points in the median, but by 19 to 28 in copper, TiN and AuAl₂, and in an earlier test by 38 in VN."}, "notes": ["The spectrum is that of independent particles, without local fields or spin–orbit coupling. The free electrons' damping isn't calculated, but taken as 0.1 eV. The transitions between bands are smeared by 0.1 eV, and their lifetimes, which would smooth peaks and dips, are left out.", "A reflectance is a flat surface's at normal incidence, and the colour is that of its mirror reflection in daylight. They and ε are means over polarisations. The film is free-standing and has that mean ε, and the sunlight is AM1.5G. The sphere is far smaller than the wavelength, and a value for a range is a mean over photon energy.", "The lowest plasmon is taken as the first energy at which ε₁ rises through zero with an ε₂ under 2, or under 5 if that zero is sharp. The strongest peak of energy loss can lie far higher. Over 8 eV ε₁ often grazes zero, so the plasmon can be many eV wide, and another zero could have counted. Its energy hasn't been tested against measurement."], "caution": "The crystal's structure or ground state is in some doubt; see the notes after the results.", "structure": {"origin_choice": 2, "cell": {"a": 4.059, "c": 34.585}, "sites": [["Y", "8e", 0, 0.25, 0.0502], ["Ir", "4a", 0, 0.75, 0.125], ["Ir", "4b", 0, 0.25, 0.375], ["Ir", "8e", 0, 0.25, 0.2291], ["Si", "8e", 0, 0.25, 0.1619]], "relaxed_in": "r²SCAN", "starting_structure": "a guess, made by putting other elements into another crystal's structure, and relaxing or resizing it with learned potentials"}, "values": {"unscreened_plasma_energy_of_free_electrons_eV": 2.52, "least_unscreened_plasma_energy_over_polarisations_eV": 2.21, "polarisation_of_plasmon_and_onset": "across c", "lowest_plasmon_eV": 18.63, "interband_onset_eV": null, "reflectance_percent": {"450 nm": 54, "550 nm": 51, "633 nm": 54, "650 nm": 55}, "permittivity_at_633_nm": {"ε1": 2.7, "ε2": 23}, "interband_ε2": {"0.5 eV": 22, "0.75 eV": 25, "1 eV": 31, "1.25 eV": 33, "1.5 eV": 34, "2 eV": 22, "3 eV": 15, "5 eV": 8.2}, "colour_CIELAB": {"L*": 77, "a*": 1, "b*": -1, "C*": 2}, "sunlight_absorbed_by_an_opaque_piece_percent": 45, "daylight_through_a_10_nm_film_percent": 21, "width_of_hyperbolic_range_eV": 0.0, "absorption_of_a_small_sphere_in_water_um2_per_um3": {"400 to 700 nm": 13, "700 to 1350 nm": 3.7}, "mean_interband_ε2_from_800_to_2500_nm": 30}, "ground_state": {"method": "r²SCAN", "program": "dft", "energy_above_hull_meV_per_atom": 0, "magnetic_order": "none"}, "notes_on_the_results": {"notes": ["The free electrons' plasma energy is 2.52 eV (2.7 across c and 2.2 along c). The plasmon is given for light polarised across c, where the crystal conducts best. That polarisation's ε₁ first rises through zero at 0.45 eV, but with an ε₂ of 27 that is too damped to count as a plasmon. The lowest zero that is sharp, or has little loss, is the plasmon at 18.63 eV.", "Up to 8 eV, the mean ε₂ of the transitions between bands has a local peak of 38 at 1.4 eV. For light polarised across c, the ε₂ of the transitions between bands is already over 1 at 0.3 eV, the lowest energy that is looked at, so no onset is given. A clear window, in which it stays under 1 just above the plasmon, is looked for only where the plasmon lies under 5 eV.", "At 633 nm, depending on the polarisation, it reflects 53% across c and 56% along c, a contrast of 3 points.", "The absorption of a small sphere of it in water has no strong, clear peak between 0.5 and 5 eV, but rises to 49 μm² per μm³ by 5 eV. The sphere's plasmon needs ε₁ near −3.5 and a small ε₂.", "From 3.87 eV to 4.48 eV, ε₁ is negative for one polarisation and positive for another, and that is the widest of several such stretches. But to count as hyperbolic it has to be larger in size than ε₂ in both, and no such range is 0.05 eV wide. Within that stretch it comes nearest at 4.28 eV, where ε is 1.9 + 7.3i across c and −2.0 + 7.6i along c.", "The remaining notes are on the crystal's structure and ground state.", "Learned potentials relaxed some other structures of this formula and put them higher, and DFT didn't calculate them, so one may still be lower."]}, "run_times": {"this_property": ["r²SCAN single point with independent-particle optics (16 atoms, 256 k-points, 128-point k-mesh for the optics, 246 bands, k·p interpolation between the k-points): 3.3 min on 4 vCPUs (AMD EPYC)."]}}